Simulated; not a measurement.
{"material": "amorphous Zr₃₆Ir₂₆Cu₂₁Ta₁₇", "nominal_atomic_percent": {"Cu": 21.0, "Ir": 26.0, "Ta": 17.0, "Zr": 36.0}, "how_its_cells_were_made": "The learned potential PET-MAD-S 1.6 cooled 6 melts of about 100 atoms (starting temperature 2500 to 2800 K) at 20 to 22 K/ps, with its pressure corrected to DFT's, to 45% of their starting temperature, and then to 300 K in a few ps. VASP, in r²SCAN at one k-point, without spin, then relaxed each glass's atoms and volume at 0 K. So fast a quench leaves more disorder than a real glass has, and the composition may really crystallise or unmix.", "cell": "Number 4 of 6. One cell's values scatter about the glass's.", "atoms_in_the_cell": {"Cu": 21, "Ir": 26, "Ta": 17, "Zr": 36}, "structure": {"method": "A learned potential's quench, relaxed in r²SCAN by VASP.", "cubic_cell_side_angstrom": 12.09, "positions_angstrom": {"Cu": [[6.77, 0.78, 10.83], [9.59, 7.09, 6.97], [8.36, 3.26, 7.04], [11.41, 4.89, 3.05], [11.72, 0.63, 1.0], [1.27, 4.59, 4.65], [6.48, 0.54, 1.3], [10.38, 1.33, 11.29], [1.54, 8.05, 6.05], [4.36, 10.62, 4.03], [4.69, 11.13, 1.74], [8.97, 11.42, 10.62], [1.61, 4.28, 2.18], [7.34, 8.26, 9.61], [5.83, 6.15, 5.71], [11.62, 10.91, 11.65], [1.5, 1.98, 1.39], [5.19, 4.44, 7.53], [9.78, 11.11, 6.93], [9.53, 6.75, 9.68], [0.49, 5.94, 1.05]], "Ir": [[1.17, 0.75, 8.19], [4.49, 6.78, 3.57], [6.94, 3.56, 9.47], [5.2, 7.54, 10.97], [5.29, 7.13, 8.11], [2.63, 0.5, 3.43], [5.25, 4.3, 0.03], [3.78, 3.15, 5.79], [3.0, 8.96, 2.36], [0.12, 9.86, 7.57], [11.06, 7.61, 2.81], [9.71, 4.12, 10.65], [4.26, 11.86, 11.3], [2.74, 10.46, 7.21], [11.61, 6.15, 5.53], [7.56, 7.77, 0.47], [8.83, 4.06, 2.74], [7.93, 1.4, 3.31], [10.72, 1.76, 7.36], [5.38, 11.38, 6.47], [6.13, 3.05, 2.36], [9.61, 11.31, 4.18], [2.13, 6.82, 10.97], [11.79, 8.5, 10.15], [6.95, 7.97, 4.18], [1.43, 5.09, 8.79]], "Ta": [[12.06, 2.88, 9.64], [0.01, 7.08, 7.88], [0.94, 2.29, 3.86], [1.91, 1.23, 10.82], [3.91, 0.16, 8.78], [2.91, 2.87, 8.49], [4.92, 9.54, 8.95], [11.18, 11.81, 9.17], [2.92, 0.75, 6.06], [0.89, 3.08, 6.71], [3.7, 9.33, 11.83], [10.44, 1.51, 2.98], [11.78, 5.83, 10.68], [4.1, 5.4, 9.75], [8.8, 8.76, 2.56], [5.6, 8.66, 2.04], [4.74, 2.43, 10.39]], "Zr": [[0.85, 8.5, 0.62], [9.73, 5.98, 1.06], [5.22, 1.15, 4.16], [9.74, 9.0, 11.78], [6.55, 10.28, 11.69], [8.84, 1.76, 9.2], [1.71, 10.46, 10.0], [6.84, 3.78, 4.88], [4.02, 1.82, 1.1], [3.87, 4.2, 3.39], [6.63, 5.67, 2.14], [10.45, 3.43, 5.12], [11.44, 10.39, 2.59], [1.83, 10.19, 4.49], [1.66, 6.95, 3.56], [3.64, 6.36, 0.95], [9.67, 9.17, 8.62], [7.51, 5.73, 7.84], [7.42, 8.84, 6.57], [11.91, 0.11, 5.6], [7.13, 11.3, 8.53], [5.8, 1.9, 7.39], [4.36, 8.59, 5.82], [7.29, 5.69, 10.93], [10.46, 4.65, 7.99], [7.95, 2.84, 0.32], [2.01, 11.33, 1.11], [10.86, 8.96, 5.38], [3.04, 5.67, 6.53], [9.12, 6.22, 4.41], [8.24, 0.81, 5.88], [2.18, 3.99, 11.49], [9.05, 11.74, 1.21], [2.6, 8.03, 8.62], [6.98, 10.76, 3.87], [11.39, 3.39, 0.61]]}}, "density": {"method": "The volume that VASP's r²SCAN gave after the learned potential's quench.", "known_error": "Against 31 measured amorphous metals it was 3% high on average, and its root-mean-square error in a change was 9%.", "g_per_cm3": 11.9}, "resistivity": {"method": "Calculated by the Kubo–Greenwood formula, in r²SCAN without spin, by our plane-wave PAW DFT code, at 500 eV on a shifted 3×3×3 mesh. The formula's delta function is broadened to a half-width of 0.1 eV at 1/e of its height. The conductivity is averaged over the axes. The structure is VASP's relaxed one, with no thermal motion, so the temperature enters only by the Fermi function. Spin–orbit coupling, localisation beyond the cell, and a real sample's impurities, voids and surfaces are left out.", "known_error": "It narrowly missed our bar on 93 measured amorphous metals with under 40% of Mn, Fe and Co. It was about 10% low on average, and the root-mean-square error of the logarithm was 26% (32% among films), against 53% for one constant. By a split made afterwards, the 71 that are based on transition metals give 21% against 28%, with 83% of clearly different pairs in the right order, where our bar is 85%. All ten that measure over 300 µΩ cm came out at 0.4 to 0.7 of that. Only one of the 93 held nitrogen, and none was a boride or phosphide of an early transition metal.", "at_300_k_microohm_cm": 174.0, "at_other_broadenings_microohm_cm": {"0.05 eV": 177.0, "0.2 eV": 176.0, "0.4 eV": 170.0}, "notes_on_the_results": {"cautions": ["Among the checked alloys that were calculated at 100 to 200 µΩ cm, one constant did as well as this method (22%), so a small difference from another such alloy may not be real."]}}, "density_of_states": {"method": "Our sums over the same levels, in r²SCAN without spin, by our plane-wave PAW DFT code, each broadened by exp(−x²/s²) with s = 0.15 eV, and counting both spins.", "known_error": "It wasn't checked against measurements. A measured Sommerfeld coefficient is larger than the bare one, by the electrons' coupling to vibrations and spins.", "at_the_fermi_level_per_ev_and_atom": 0.72}, "run_times": ["r²SCAN ground state and Kubo–Greenwood sums in our DFT code (100 atoms): 403 s on 16 vCPUs (AMD EPYC)."]}